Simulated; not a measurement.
{"material": "amorphous In₇₁W₁₆Mg₁₃ oxide", "nominal_atomic_percent": {"In": 26.54, "Mg": 4.86, "O": 62.62, "W": 5.98}, "how_its_cells_were_made": "The learned potential PET-MAD-S 1.6 cooled 6 melts of about 100 atoms (starting temperature 3000 to 3500 K) at 67 to 230 K/ps, with its pressure corrected to DFT's, to 45% of their starting temperature, and then to 300 K in a few ps. VASP, in r²SCAN+rVV10 without spin, then relaxed each glass's atoms and volume at 0 K. Springs kept the hot anions from pairing. So fast a quench leaves more disorder than a real glass has, and the composition may really crystallise or unmix.", "cells": 6, "density": {"method": "The volume that VASP's r²SCAN+rVV10 gave after the learned potential's quench.", "known_error": "It was 4% from the measured density (root mean square) in 45 oxide glasses and dense films.", "g_per_cm3": 6.69}, "thermal_conductivity": {"method": "Calculated by the harmonic theory of Allen and Feldman, in r²SCAN+rVV10 without spin, by our plane-wave PAW DFT code. That relaxed each cell's atoms again at its volume, to 0.003 eV/Å, and found its force constants by perturbation theory, at 500 eV and Γ. They were interpolated to 4×4×4 wavevectors, with the long-ranged forces of the Born charges. A mode's diffusivity sums its couplings to the others by the heat flux, and we gave that sum's delta function a Gaussian's standard deviation of 1 to 1.1 meV, which is four spacings of the lower half of the modes. The modes have Bose–Einstein statistics, and the structure is frozen at every temperature. Anharmonicity, the long free paths of sound waves, any electrons' heat and a film's interfaces are left out.", "known_error": "It usually reads low, and it failed its check on films. For about 55 bulk oxide glasses at room temperature, it gave a median 0.8 of the measured value, and 0.65 to 1.1 for eight in ten. About a quarter of those were measured as diffusivities, which we multiplied by our own heat capacities. For 19 oxide and nitride films the median was 0.8 too, but that range was 0.5 to 1.6, and it predicted the changes between one laboratory's films no better than assuming none. In–Zn and In–Ga–Zn oxides read 0.45 to 0.75, and no oxide of Hf or Zr could be checked. Other temperatures are nearly unchecked, and the cold values can be much lower still, as Si₃N₄'s was at 100 K.", "numerical_tests": "In tests on three to fourteen oxide cells each, other k-points, a higher cutoff or HSE06 moved the value at 300 K by under 2%. Twice the atoms moved Al₂O₃'s by 2%, and SiO₂'s by −1 ± 8%. VASP's force constants, with our own sum, agreed within 3% in two cells.", "cautions": ["Some of these results are doubtful; see the notes after them."], "at_300_k_w_per_m_k": 0.72, "its_standard_error_over_the_cells": 0.01, "by_cell_at_300_k_w_per_m_k": {"1": 0.684, "2": 0.702, "3": 0.734, "4": 0.725, "5": 0.75, "6": 0.723}, "thermal_diffusivity_at_300_k_mm2_per_s": 0.294, "by_temperature_w_per_m_k": {"100 K": 0.403, "150 K": 0.529, "200 K": 0.617, "250 K": 0.677, "300 K": 0.72, "400 K": 0.771, "500 K": 0.799, "600 K": 0.816}, "notes_on_the_results": {"cautions": ["In cell 2, the Bragg reflections are near or over our limit for a glass, so there may be some crystalline order."]}}, "minimum_thermal_conductivity": {"method": "Cahill and Pohl's formula, for comparison, with the speeds of sound from Voigt's averages of VASP's r²SCAN+rVV10 elastic constants. For those a learned potential proposed how the ions follow a strain.", "known_error": "For about 75 oxides and nitrides, the value at 300 K was a median 1.0 times the measured one, and 0.7 to 1.6 for eight in ten. Such cells' Young's moduli average about a fifth under the measured ones, so the speeds are probably a tenth low.", "longitudinal_and_transverse_speeds_km_per_s": [4.59, 2.34], "at_300_k_w_per_m_k": 0.85, "at_high_temperature_w_per_m_k": 0.93}, "thermodynamics": {"method": "Our harmonic sums over the same r²SCAN+rVV10 modes of our DFT code, at constant volume.", "known_error": "They weren't checked against measurements. They leave out anharmonicity, expansion, the glass transition and the configurational entropy.", "heat_capacity_j_per_g_k": {"100 K": 0.164, "150 K": 0.238, "200 K": 0.295, "250 K": 0.336, "300 K": 0.366, "400 K": 0.404, "500 K": 0.426, "600 K": 0.439}, "vibrational_entropy_at_300_k_j_per_k_and_mole_of_atoms": 21.7, "zero_point_energy_mev_per_atom": 64.7}, "vibrations": {"method": "Our sums over the same harmonic r²SCAN+rVV10 modes and Allen–Feldman diffusivities of our DFT code, with the cells pooled. A participation ratio is 1 where all atoms share a mode's energy equally.", "known_error": "They weren't checked against measurements. In four cells of various glasses, VASP's wavenumbers agreed within about 5 cm⁻¹ (root mean square). So small a cell describes the lowest band poorly, and overstates a localised mode's participation ratio.", "columns": ["per cent of the modes", "their mean diffusivity in mm²/s", "per cent of the conductivity at 300 K", "their mean participation ratio at Γ", "per cent of the infrared intensity at Γ, by the Born charges of every cell"], "by_wavenumber_per_cm": {"0 to 100": [11.9, 0.495, 25.8, 0.25, 1.7], "100 to 200": [20.4, 0.351, 30.2, 0.33, 6.6], "200 to 300": [15.2, 0.227, 13.5, 0.34, 11.7], "300 to 400": [14.5, 0.236, 12.0, 0.31, 20.9], "400 to 500": [12.9, 0.235, 9.2, 0.26, 20.6], "500 to 600": [11.0, 0.198, 5.6, 0.2, 14.8], "600 to 700": [6.9, 0.166, 2.4, 0.12, 9.6], "700 to 800": [3.6, 0.164, 1.0, 0.08, 7.9], "800 to 900": [1.9, 0.068, 0.2, 0.05, 3.6], "900 to 1000": [1.5, 0.022, 0.0, 0.03, 2.5], "1000 to 1100": [0.1, 0.005, 0.0, 0.02, 0.1]}}, "dielectric_response": {"method": "Perturbation theory in r²SCAN+rVV10 by our DFT code, on a shifted 2×2×2 mesh, with the ions' part from the harmonic modes at Γ. One soft mode can dominate that part in a cell, so these are medians over every cell.", "known_error": "These weren't themselves checked against measurements. In 356 oxide cells both constants were a median 2% above those of a method in VASP, whose static constant erred by about 25% against measured oxides. That one was 1.6 to 1.8 times too high for five of nine films with much La or Zr, and only 0.4 to 0.6 of the four highest measured constants, those of Nb₂O₅, SrTa₂O₆, LaLuO₃ and a bismuth borate.", "electronic_dielectric_constant": 4.27, "static_dielectric_constant": 16.3, "mean_born_charges_e": {"In": 3.33, "Mg": 2.19, "O": -2.14, "W": 5.69}}, "notes_on_the_results": {"remarks": ["2 of the 6 melts showed Bragg peaks at first, and ended amorphous only when cooled again, faster."]}, "run_times": ["r²SCAN+rVV10 relaxation, perturbation theory with a field and Allen–Feldman sums in our DFT code, 6 runs (97 to 104 atoms): 564 to 708 s each on 16 vCPUs (AMD EPYC)."]}